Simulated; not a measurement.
{"material": "amorphous Ni₇₆Si₁₃Cu₁₁", "nominal_atomic_percent": {"Cu": 11.0, "Ni": 76.0, "Si": 13.0}, "how_its_cells_were_made": "The learned potential PET-MAD-S 1.6 cooled 6 melts of about 100 atoms (starting temperature 1700 to 1800 K) at 19 to 60 K/ps, with its pressure corrected to DFT's, to 45% of their starting temperature, and then to 300 K in a few ps. VASP, in r²SCAN at one k-point, with collinear spin from a ferromagnetic start, then relaxed each glass's atoms and volume at 0 K. So fast a quench leaves more disorder than a real glass has, and the composition may really crystallise or unmix.", "cell": "Number 3 of 4. One cell's values scatter about the glass's.", "atoms_in_the_cell": {"Cu": 10, "Ni": 75, "Si": 13}, "structure": {"method": "A learned potential's quench, relaxed in r²SCAN by VASP.", "cubic_cell_side_angstrom": 10.206, "positions_angstrom": {"Cu": [[4.55, 8.74, 7.19], [3.78, 0.69, 5.82], [9.32, 5.15, 5.1], [10.01, 0.84, 0.68], [0.62, 3.0, 10.18], [4.08, 2.21, 2.42], [9.58, 6.8, 7.09], [8.35, 0.43, 2.48], [3.37, 0.1, 3.31], [9.78, 4.33, 2.77]], "Ni": [[7.33, 4.55, 2.03], [1.42, 1.38, 6.36], [8.53, 8.67, 5.57], [2.39, 1.07, 0.93], [5.34, 4.15, 3.81], [2.61, 1.98, 8.86], [2.68, 3.31, 6.9], [0.15, 9.13, 7.26], [8.65, 4.27, 7.33], [2.92, 8.86, 1.32], [8.01, 6.16, 8.68], [3.96, 5.66, 10.02], [3.07, 4.44, 2.85], [6.38, 5.46, 10.16], [7.37, 8.65, 7.62], [7.42, 7.98, 9.85], [9.06, 6.58, 3.16], [4.89, 3.62, 6.29], [4.84, 1.44, 7.8], [2.76, 7.05, 5.8], [1.16, 5.26, 6.59], [4.78, 1.82, 10.2], [5.15, 7.66, 0.53], [1.27, 5.05, 1.2], [9.12, 6.03, 0.82], [6.67, 6.23, 3.97], [9.43, 2.58, 5.79], [6.58, 3.01, 9.2], [7.14, 6.95, 1.73], [5.66, 7.01, 8.41], [7.89, 0.95, 4.74], [5.11, 6.23, 5.94], [6.46, 2.11, 2.35], [5.14, 5.71, 2.01], [8.77, 0.58, 6.93], [4.2, 8.7, 4.87], [0.45, 7.54, 5.23], [2.17, 8.17, 3.59], [10.19, 5.23, 8.96], [3.44, 7.94, 9.17], [1.6, 7.37, 7.79], [1.33, 5.87, 3.7], [5.04, 8.15, 2.76], [7.82, 3.25, 3.96], [0.52, 0.95, 8.53], [4.38, 3.71, 8.72], [5.88, 10.2, 3.66], [5.7, 2.0, 4.75], [1.44, 2.78, 2.28], [8.69, 2.68, 1.37], [3.39, 2.68, 4.6], [3.07, 3.47, 0.61], [7.09, 2.46, 6.68], [7.44, 6.5, 6.37], [1.13, 3.62, 4.71], [9.82, 7.65, 9.34], [4.84, 0.03, 1.41], [8.85, 9.83, 9.18], [3.02, 6.63, 1.76], [6.21, 0.09, 6.18], [2.43, 9.86, 7.75], [5.68, 9.55, 9.29], [1.24, 9.26, 9.9], [0.02, 0.02, 4.94], [9.05, 8.71, 1.23], [3.59, 5.77, 7.63], [2.13, 4.49, 8.92], [9.76, 1.98, 3.47], [3.97, 6.41, 3.89], [6.24, 4.85, 7.73], [7.54, 8.49, 3.43], [8.82, 2.24, 8.88], [0.8, 7.5, 1.69], [0.99, 10.1, 2.5], [7.24, 0.98, 0.35]], "Si": [[1.98, 9.22, 5.66], [6.99, 0.84, 8.29], [6.3, 8.16, 5.34], [6.75, 9.22, 1.42], [0.51, 3.19, 7.67], [1.7, 6.68, 9.93], [3.56, 10.16, 9.62], [6.9, 4.5, 5.54], [8.36, 4.21, 9.94], [5.38, 3.71, 1.01], [1.62, 1.42, 4.09], [9.83, 8.62, 3.43], [3.1, 4.85, 5.26]]}}, "density": {"method": "The volume that VASP's r²SCAN gave after the learned potential's quench.", "known_error": "Against 31 measured amorphous metals it was 3% high on average, and its root-mean-square error in a change was 9%.", "g_per_cm3": 8.44}}